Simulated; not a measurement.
{"material": "amorphous SiO₂/largely crystalline HfO₂ with an oxide layer of 75% Sn and 25% Y", "family": "dipole layers between amorphous silica and largely crystalline hafnia", "design": {"dopant": "Sn", "codopant": "Y", "share": 25}, "added_cations_1e14_per_cm2": {"Sn": 5.44, "Y": 1.81}, "method": "Learned potentials made this structure. NEP89 quenched the two films, and PET-MAD relaxed them, and then, with every mass set to 25 u, melted the middle of the stack at 5000 K, held it at 3200 K for 4.5 ps, cooled it to 1400 K in 9 ps and then to 100 K, and relaxed it. r²SCAN at 500 eV (PAW, Γ point, dipole correction) then relaxed it for up to 12 steps, towards 0.12 eV/Å. Atoms tagged 0 stayed where the potentials put them, and those tagged 2 moved as one body. The undoped stacks' and crystalline oxides' values were calculated beforehand in the DFT code, with the same PAW files. A threshold shift is the vacuum step of a blank, which is the same stack with a layer of HfO₂, less this stack's.", "check_against_measurements": "This method missed its check: for six elements, differences between mean shifts were 0.32 V off, where 0.25 was allowed and predicting no change gives 0.44. That supports a large change's direction, and not its size. The other quantities are unchecked. No measured shift was compared for Sn. Measured with Y alone, in other stacks: −0.14 V for 0.1 nm of its oxide, and −0.22 V for 0.7 nm (Zheng et al., IEEE Transactions on Electron Devices, 2022).", "limits": "There is no silicon channel, gate metal or fixed charge, and the layer was put at the interface by hand. The potentials have no explicit long-range electrostatics. PET-MAD's energies favour large dipoles more than r²SCAN's do, so it probably exaggerates differences between layers. The slab's free faces can set its gap. The melt's height is fixed by an assumed volume for each oxide, which the added thickness mostly repeats.", "note": "This is one small glass. Its step scatters from glass to glass by 0.6 to 1.2 V, depending on the layer, so only the mean of many is a prediction. A state's shares are as the DFT code divides it among the atoms, and another division would give other shares.", "zero_of_the_shifts": "The blank only adds HfO₂ to HfO₂, which should shift nothing, yet its vacuum step lies 0.26 ± 0.05 V from that of the stack with no layer, for an unknown cause. So the zero of these shifts is unsure by about that much, and those from the blank were mostly more negative than the measured ones. This layer's mean shift is negative from the blank and positive from the stack with no layer, so the calculation doesn't show which way it moves a threshold.", "threshold_shift_of_all_cells_V": {"mean": -0.056, "standard_error": 0.067, "cells": 123, "mean_from_the_stack_with_no_layer": 0.187}, "r2SCAN": {"vacuum_step_hafnia_less_silica_eV": -1.627, "slab_gap_eV": 2.829, "highest_filled_state_shares": {"O": 0.96, "Si": 0.0, "Hf": 0.01, "Sn": 0.01, "Y": 0.02}, "lowest_empty_state_shares": {"O": 0.59, "Si": 0.03, "Hf": 0.02, "Sn": 0.36, "Y": 0.01}, "threshold_shift_V": 0.043, "largest_force_left_eV_per_angstrom": 0.219, "dopants": {"Sn": {"effective_coordination_number": 5.03, "oxygen_bond_angstrom": 2.04, "share_of_its_oxygens_on_Si": 0.5, "share_of_its_oxygens_on_Hf": 0.27}, "Y": {"effective_coordination_number": 5.31, "oxygen_bond_angstrom": 2.29, "share_of_its_oxygens_on_Si": 0.33, "share_of_its_oxygens_on_Hf": 0.25}}, "Si_O_Si_bridges": 42, "oxygens_on_one_Si": 12, "O_O_bonds": 0}, "structure_from_the_learned_potentials": {"cell_angstrom": [10.5, 10.5, 29.0], "elements": "O O Si O O O O Si O O O Si O O O Si O Si Si O O O O O O O Si O Si Si O O O Si O O Si O Si O Si O O O O Si O O Si O Si O O O O Si O O Si O O Si Si O O Si Si O Si Si O O O Hf O Hf O Hf Hf Hf Hf Hf O O O O O Hf O O O O O O O Hf O Hf O Hf O Hf O O Hf O Hf O Hf O O O Hf O O O O Hf O O O O O Hf O Hf Hf O O O Hf O Hf O O O O Hf O Hf O O O O Sn O O O Sn O O O O Sn O Y O O O O O O Sn Sn Y O Sn", "tags": "01110110011110011111010011011001010100000110011000001100011110110000110111122212122222121112121122212221112212111122212212121121121111112222212111111111111111111111111", "positions_angstrom": [[8.967, 6.445, 8.079], [9.937, 0.146, 12.663], [2.738, 2.348, 13.412], [4.97, 6.762, 9.655], [9.405, 0.626, 7.965], [9.405, 5.424, 15.126], [9.298, 4.813, 10.231], [9.169, 3.607, 6.21], [5.308, 5.463, 5.252], [6.77, 5.969, 15.671], [6.102, 10.068, 10.737], [7.5, 7.387, 11.715], [3.779, 8.056, 11.624], [7.286, 8.563, 7.843], [1.901, 3.538, 7.492], [0.772, 0.328, 11.85], [8.439, 0.332, 10.397], [2.085, 4.381, 8.869], [9.663, 10.451, 9.413], [2.795, 9.361, 9.503], [4.008, 9.13, 7.332], [3.696, 4.635, 8.916], [6.119, 5.39, 7.684], [0.86, 5.498, 8.752], [3.796, 0.25, 11.353], [7.81, 8.887, 12.326], [3.455, 10.267, 8.327], [7.242, 0.87, 12.837], [3.005, 9.36, 11.108], [6.698, 5.622, 6.132], [3.082, 10.198, 5.17], [0.469, 0.488, 10.223], [2.336, 0.606, 7.504], [7.458, 10.354, 11.566], [7.866, 4.524, 5.785], [1.732, 1.488, 12.46], [9.377, 0.523, 6.338], [7.292, 7.122, 5.776], [1.704, 3.716, 5.89], [3.676, 7.601, 5.036], [1.979, 0.696, 5.909], [1.639, 9.429, 11.952], [6.026, 6.848, 12.068], [3.804, 6.419, 7.216], [4.608, 0.813, 8.85], [2.294, 4.777, 11.723], [5.568, 2.2, 10.808], [8.884, 2.026, 5.886], [8.414, 7.812, 8.754], [9.402, 3.874, 7.795], [4.685, 5.792, 8.407], [0.396, 0.261, 5.761], [1.922, 3.853, 10.414], [9.683, 4.138, 12.944], [2.661, 4.949, 5.327], [9.754, 5.168, 8.7], [0.123, 4.007, 5.528], [8.582, 6.283, 12.297], [6.258, 4.441, 15.712], [3.795, 5.429, 11.625], [7.686, 7.418, 10.134], [7.172, 8.71, 6.209], [8.694, 4.67, 11.723], [2.302, 3.892, 13.074], [8.358, 9.813, 5.84], [4.127, 9.036, 5.715], [3.829, 6.07, 5.633], [2.122, 2.226, 5.333], [4.628, 6.755, 11.238], [5.028, 0.762, 10.425], [5.762, 9.239, 5.543], [9.634, 8.832, 9.125], [6.825, 3.601, 14.33], [7.373, 3.176, 18.701], [3.652, 1.747, 19.776], [3.821, 9.444, 22.429], [0.32, 5.563, 23.909], [2.068, 1.608, 23.532], [3.788, 8.402, 18.556], [7.317, 4.2, 22.439], [5.577, 5.98, 19.888], [2.07, 6.86, 23.537], [9.059, 5.61, 21.957], [7.321, 8.008, 23.964], [9.057, 0.36, 21.946], [0.319, 8.006, 23.96], [3.779, 9.73, 20.229], [0.319, 4.197, 22.434], [7.232, 9.731, 20.22], [0.048, 7.597, 16.723], [7.304, 1.713, 20.131], [5.572, 8.33, 22.148], [7.351, 4.499, 20.335], [2.068, 5.609, 21.954], [10.167, 7.904, 14.101], [0.267, 8.408, 18.56], [7.317, 2.755, 23.961], [7.319, 9.446, 22.429], [9.066, 3.084, 22.145], [8.96, 5.86, 19.846], [9.068, 8.33, 22.145], [0.318, 9.445, 22.43], [7.314, 0.313, 23.903], [0.451, 4.438, 20.246], [7.178, 8.523, 18.527], [0.315, 9.712, 20.307], [9.065, 1.609, 23.531], [5.567, 3.083, 22.148], [1.966, 0.515, 19.759], [5.57, 5.612, 21.955], [9.049, 1.933, 18.296], [3.187, 8.054, 16.131], [0.233, 3.166, 18.579], [5.646, 2.017, 18.243], [3.82, 0.31, 23.902], [2.071, 3.08, 22.142], [0.319, 2.753, 23.954], [9.056, 0.572, 19.841], [5.566, 0.36, 21.944], [3.82, 8.005, 23.959], [7.271, 7.104, 20.121], [2.069, 8.33, 22.145], [2.263, 4.309, 18.151], [5.571, 6.859, 23.542], [3.802, 7.028, 20.13], [4.061, 3.288, 18.547], [5.567, 1.606, 23.532], [1.553, 1.603, 17.859], [3.809, 4.442, 20.256], [0.311, 0.312, 23.902], [5.525, 0.601, 19.774], [1.686, 6.258, 14.73], [2.111, 5.727, 19.819], [8.542, 6.963, 18.095], [0.253, 6.931, 19.878], [0.333, 1.741, 20.083], [7.316, 5.563, 23.919], [9.068, 6.86, 23.541], [3.816, 2.752, 23.961], [3.819, 4.197, 22.436], [2.066, 0.358, 21.949], [9.072, 9.561, 18.445], [3.819, 5.562, 23.911], [2.284, 6.908, 18.188], [8.542, 6.941, 16.09], [0.128, 3.352, 16.406], [9.1, 4.433, 18.469], [1.18, 5.946, 11.884], [8.926, 3.453, 15.208], [5.655, 4.52, 18.51], [0.57, 10.074, 15.455], [4.345, 2.248, 13.319], [7.816, 8.752, 16.069], [0.082, 5.997, 13.514], [7.3, 3.939, 11.696], [8.946, 9.942, 14.362], [5.478, 9.738, 18.277], [1.974, 9.503, 18.347], [9.373, 1.54, 15.081], [4.682, 4.314, 16.072], [5.489, 7.243, 18.217], [7.398, 3.599, 16.615], [6.155, 2.624, 12.642], [0.825, 1.481, 15.965], [3.018, 5.787, 16.356], [2.392, 2.041, 14.963], [1.359, 8.234, 15.346]]}, "structure_after_r2SCAN": {"cell_angstrom": [10.5, 10.5, 29.0], "elements": "O O Si O O O O Si O O O Si O O O Si O Si Si O O O O O O O Si O Si Si O O O Si O O Si O Si O Si O O O O Si O O Si O Si O O O O Si O O Si O O Si Si O O Si Si O Si Si O O O Hf O Hf O Hf Hf Hf Hf Hf O O O O O Hf O O O O O O O Hf O Hf O Hf O Hf O O Hf O Hf O Hf O O O Hf O O O O Hf O O O O O Hf O Hf Hf O O O Hf O Hf O O O O Hf O Hf O O O O Sn O O O Sn O O O O Sn O Y O O O O O O Sn Sn Y O Sn", "tags": "01110110011110011111010011011001010100000110011000001100011110110000110111122212122222121112121122212221112212111122212212121121121111112222212111111111111111111111111", "positions_angstrom": [[8.967, 6.445, 8.079], [9.846, 0.202, 12.608], [2.656, 2.425, 13.464], [4.917, 6.78, 9.654], [9.405, 0.626, 7.965], [9.115, 5.605, 15.14], [9.327, 4.852, 10.251], [9.169, 3.607, 6.21], [5.308, 5.463, 5.252], [6.415, 6.099, 15.541], [6.035, 10.126, 10.739], [7.445, 7.423, 11.69], [3.751, 8.12, 11.634], [7.286, 8.563, 7.843], [1.901, 3.538, 7.492], [0.715, 0.375, 11.857], [8.38, 0.338, 10.347], [2.085, 4.387, 8.874], [9.643, 10.462, 9.413], [2.778, 9.379, 9.503], [4.008, 9.13, 7.332], [3.698, 4.627, 8.917], [6.119, 5.39, 7.684], [0.86, 5.498, 8.752], [3.724, 0.309, 11.352], [7.742, 8.927, 12.288], [3.455, 10.267, 8.327], [7.167, 0.937, 12.779], [2.95, 9.406, 11.112], [6.698, 5.622, 6.132], [3.082, 10.198, 5.17], [0.432, 0.538, 10.223], [2.336, 0.606, 7.504], [7.41, 10.39, 11.531], [7.866, 4.524, 5.785], [1.664, 1.516, 12.535], [9.377, 0.523, 6.338], [7.292, 7.122, 5.776], [1.704, 3.716, 5.89], [3.676, 7.601, 5.036], [1.979, 0.696, 5.909], [1.579, 9.475, 11.941], [5.976, 6.87, 12.052], [3.804, 6.419, 7.216], [4.608, 0.813, 8.85], [2.211, 4.846, 11.756], [5.433, 2.275, 10.766], [8.884, 2.026, 5.886], [8.414, 7.812, 8.754], [9.402, 3.874, 7.795], [4.685, 5.792, 8.407], [0.396, 0.261, 5.761], [1.891, 3.914, 10.437], [9.597, 4.236, 13.033], [2.661, 4.949, 5.327], [9.754, 5.168, 8.7], [0.123, 4.007, 5.528], [8.515, 6.322, 12.29], [5.949, 4.561, 15.449], [3.714, 5.497, 11.65], [7.648, 7.424, 10.114], [7.172, 8.71, 6.209], [8.67, 4.714, 11.72], [2.208, 3.948, 13.093], [8.358, 9.813, 5.84], [4.127, 9.036, 5.715], [3.829, 6.07, 5.633], [2.122, 2.226, 5.333], [4.567, 6.801, 11.235], [4.955, 0.802, 10.426], [5.762, 9.239, 5.543], [9.624, 8.836, 9.146], [6.717, 3.806, 14.13], [6.557, 3.224, 18.543], [2.989, 1.779, 19.96], [3.071, 9.476, 22.372], [-0.43, 5.595, 23.852], [1.318, 1.64, 23.475], [3.041, 8.526, 18.512], [6.566, 4.232, 22.382], [4.773, 5.918, 19.775], [1.319, 6.892, 23.48], [8.309, 5.643, 21.9], [6.571, 8.04, 23.906], [8.307, 0.392, 21.888], [-0.431, 8.038, 23.902], [3.043, 9.778, 20.202], [-0.431, 4.229, 22.377], [6.508, 9.76, 20.211], [-0.582, 7.904, 16.672], [6.562, 1.764, 20.011], [4.822, 8.362, 22.091], [6.507, 4.529, 20.215], [1.318, 5.642, 21.896], [10.098, 8.054, 14.022], [-0.369, 8.476, 18.602], [6.566, 2.787, 23.904], [6.568, 9.478, 22.372], [8.315, 3.116, 22.088], [8.15, 5.944, 19.772], [8.318, 8.362, 22.088], [-0.432, 9.477, 22.373], [6.563, 0.345, 23.846], [-0.148, 4.412, 20.124], [6.456, 8.549, 18.541], [-0.415, 9.748, 20.271], [8.314, 1.642, 23.474], [4.817, 3.116, 22.09], [1.29, 0.627, 19.78], [4.82, 5.644, 21.898], [8.294, 1.976, 18.212], [2.775, 8.31, 16.386], [-0.594, 3.193, 18.542], [4.824, 2.053, 18.207], [3.07, 0.342, 23.845], [1.32, 3.113, 22.085], [-0.431, 2.786, 23.897], [8.29, 0.594, 19.769], [4.816, 0.393, 21.886], [3.069, 8.037, 23.902], [6.452, 7.129, 20.021], [1.319, 8.363, 22.088], [1.954, 4.786, 17.972], [4.82, 6.891, 23.484], [3.094, 7.046, 20.059], [3.161, 3.22, 18.569], [4.817, 1.638, 23.475], [1.282, 2.029, 17.947], [3.076, 4.454, 20.242], [-0.439, 0.345, 23.845], [4.801, 0.655, 19.757], [1.488, 6.392, 14.976], [1.388, 5.846, 19.739], [7.823, 7.04, 17.982], [-0.581, 6.943, 19.887], [-0.422, 1.728, 19.958], [6.566, 5.596, 23.862], [8.318, 6.893, 23.484], [3.066, 2.785, 23.904], [3.069, 4.229, 22.379], [1.316, 0.39, 21.892], [8.286, 9.586, 18.407], [3.069, 5.595, 23.854], [1.351, 7.296, 18.338], [8.093, 7.124, 15.98], [-0.317, 3.471, 16.484], [8.338, 4.483, 18.466], [1.102, 6.009, 11.982], [8.634, 3.632, 15.094], [4.789, 4.544, 18.271], [0.343, 10.282, 15.496], [4.268, 2.305, 13.35], [7.422, 8.903, 15.634], [-0.008, 6.11, 13.612], [7.321, 3.903, 11.605], [8.762, 10.098, 14.31], [4.803, 9.764, 18.275], [1.242, 9.789, 18.284], [9.194, 1.743, 14.939], [4.37, 4.488, 15.501], [4.644, 7.203, 18.061], [6.908, 3.653, 16.472], [6.065, 2.67, 12.56], [0.59, 1.702, 15.927], [3.159, 5.983, 16.436], [2.239, 2.194, 15.034], [0.993, 8.35, 15.511]]}, "run_times": ["melt and quench of 2 cells with the learned potential PET-MAD, 64 runs (167 atoms): 2,192 to 5,399 s each on 4 vCPUs (AMD EPYC, Intel Xeon).", "r²SCAN relaxation, 127 runs (167 atoms): 117 to 1,279 s each on 16 vCPUs (AMD EPYC, Intel Xeon).", "HSE06 single point, 4 runs (167 atoms): 496 to 995 s each on 16 vCPUs (AMD EPYC, Intel Xeon)."]}